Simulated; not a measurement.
{"formula": "Li3N", "space_group": "P6/mmm", "property": "refractive index and optical absorption", "method": {"name": "r²SCAN by independent particles, moved to HSE06's gap, without excitons, local fields, phonons or spin–orbit coupling", "program": "dft", "known_error": "In our tests on 54 crystals with direct gaps over 1.2 eV, it missed the refractive index measured below the gap by 3% on average, while Abbe numbers were about a quarter too high, and absorption near the edge was often only half the measured."}, "notes": ["The onsets share the error of HSE06's gap. In our tests on 150 semiconductors to which it gave 1 to 4 eV, HSE06 missed the measured gap by 0.3 eV on average, and was up to about 1 eV too narrow in ionic ones.", "The remaining notes are on the crystal's structure and ground state.", "The gap in r²SCAN is typically 20 to 30% too narrow, by our tests."], "structure": {"cell": {"a": 3.61, "c": 3.856}, "sites": [["Li", "1a", 0, 0, 0], ["Li", "2d", "1/3", "2/3", 0.5], ["N", "1b", 0, 0, 0.5]], "relaxed_in": "r²SCAN", "starting_structure": "a measured one from the Crystallography Open Database"}, "values": {"refractive_index_at_long_wavelengths": 2.18, "electronic_permittivity": 4.74, "refractive_index_at_589_nm": 2.46, "refractive_index_at_589_nm_by_polarisation": {"across c": 2.49, "along c": 2.4}, "birefringence_at_long_wavelengths": 0.039, "birefringence_at_589_nm": 0.095, "abbe_number": null, "onset_of_direct_absorption_at_1_per_μm_eV": 2.25, "onset_above_band_gap_eV": 0.25, "onset_of_direct_absorption_at_10_per_μm_eV": 2.85, "direct_absorption_at_589_nm_per_μm": 0, "efficiency_of_an_ideal_solar_cell_0.5_μm_thick_by_direct_absorption_percent": 14.9}, "measured": ["Measured: refractive index 2.12 (at 589 nm, only one index listed).", "Measured: refractive index 2.12 (at 589 nm)."], "ground_state": {"method": "r²SCAN", "program": "dft", "energy_above_hull_meV_per_atom": 0, "magnetic_order": "none"}, "notes_on_the_results": {"notes": ["Every transition is moved up by 0.53 eV, which makes the least direct gap 2.22 eV, as in HSE06. The band gap in HSE06 is 2.00 eV, and without phonons nothing is absorbed between the two.", "The transition across r²SCAN's least direct gap, at Γ, is allowed: its Kane energy 2|p|²/m is 2.51 eV, as a mean over polarisations (3.8 across c and 0.00 along c). That is summed over the 2 transitions within about 0.03 eV of the lowest.", "Some polarisation reaches 1 per μm at 2.24 eV, and at 3.10 eV all of them do, a spread of 0.87 eV. By axis, it is first reached at 2.24 eV across c and 3.10 eV along c.", "Up to 9 eV, the mean ε₂, smoothed, has peaks of 9.4 at 4.8 eV and 2.1 at 7.4 eV.", "The mean index rises by 0.2620 from 656 to 486 nm, for an Abbe number of 5.6, which doesn't count, since the crystal absorbs at or near those wavelengths.", "Sunlight (AM1.5G) offers 14.5 mA/cm² above the band gap of 2.00 eV, of which a film 500 nm thick on a mirror, with no reflection at its front, absorbs 9.5 by direct transitions. With only the radiative loss of a perfect absorber with that gap, a film's efficiency would be 14.9%."]}, "run_times": {"this_property": ["HSE06 single point with band energies (4 atoms, 448 k-points, bands at 4 k-points): 8 s on 16 vCPUs (AMD EPYC).", "r²SCAN single point with independent-particle optics, 2 runs (4 atoms, 8×8×8 k-mesh): 2 s (1 k-point for the optics, 7 empty bands) and 8 s (12 empty bands) on 4 vCPUs (AMD EPYC).", "Together these used 2.8 vCPU-minutes."]}}